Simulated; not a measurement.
{"formula": "MnSnWO6", "space_group": "P-31c", "property": "magnetic ordering temperature, exchange couplings and magnons", "method": {"name": "r²SCAN+U (U = 1.7 eV on Mn and 3 eV on W) fit to collinear orders' energies, with a classical Monte Carlo", "program": "The DFT code and UppASD 6.0.2", "known_error": "On oxides and fluorides with a U it was mostly too low, and came within a quarter of the measured ordering temperature for 7 of 9 in our first test but only 1 of 11 in a second, where it gave 0.1 to 2 times the measured one, and it was far too high for a ferromagnetic iodide."}, "notes": ["These values belong to the calculated collinear order, which may well not be the real one, and another order would have others.", "The couplings are from the energies of collinear orders, with the relaxed crystal held. 11 runs were made, in cells of up to 36 atoms. The k-meshes have 24 to 48 points.", "The model leaves out anisotropy, which can hold a collinear order against a small gain.", "The Curie–Weiss temperature is much rougher than an ordering temperature, and can have the wrong sign where couplings compete.", "A coupling's neighbours are the number of such pairs that an atom of its first site has, on average.", "With the same couplings, quantum spins S would have mean-field and Curie–Weiss temperatures (S + 1)/S times as large as these classical ones.", "With a U the couplings and magnons may still be too strong. Classical spins order too low, which can hide that in the temperature.", "The values leave out spin–orbit coupling.", "The remaining notes are on the crystal's structure and ground state.", "In our tests on oxides of divalent Mn or Ni, the gap in r²SCAN with a U was mostly too narrow, by up to 1.8 eV.", "r²SCAN+U can choose the wrong magnetic order, or give one to a crystal that really has none."], "caution": "Some of these results are doubtful; see the notes after them.", "values": {"neel_temperature_K": null, "mean_field_temperature_K": null, "curie_weiss_temperature_K": -11, "model_keeps_the_order": false, "magnon_bandwidth_meV": null, "mean_spins_with_what_they_induce_μB": {"Mn": 5.0}, "chief_couplings": [{"pair": "Mn–Mn", "distance_Å": 4.59, "neighbours": 2, "spins": "opposed", "J_meV": -0.02}, {"pair": "Mn–Mn", "distance_Å": 5.24, "neighbours": 6, "spins": "parallel", "J_meV": -0.17}, {"pair": "Mn–Mn", "distance_Å": 6.96, "neighbours": 6, "spins": "opposed", "J_meV": -0.31}]}, "structure": {"cell": {"a": 5.237, "c": 9.179}, "sites": [["Mn", "2b", 0, 0, 0], ["Sn", "2c", "1/3", "2/3", 0.25], ["W", "2d", "2/3", "1/3", 0.25], ["O", "12i", 0.0192, 0.367, 0.6341]], "relaxed_in": "r²SCAN+U (U = 1.7 eV on Mn and 3 eV on W)", "starting_structure": "a calculated one from the Alexandria database"}, "ground_state": {"method": "r²SCAN+U", "program": "dft", "energy_above_hull_meV_per_atom": 155, "magnetic_order": "antiferromagnetic"}, "notes_on_the_results": {"notes": ["They are fitted to E = −Σ J e·e over pairs of unit vectors, so a positive J favours parallel spins. There are 4 couplings, out to 9.2 Å, which take in those of longer bonds. Of the couplings, 1 is too small to tell from none, and taken as none. The fit has no separate term for 2 bonds within that reach, the shortest at 6.96 Å, so their couplings are either missing or taken in by others. The fit misses the energies by 0.00 meV per spin, where those energies span 1.9 meV per spin.", "All of one atom's couplings add up to: Mn +0.85 meV. In such a sum each counts as positive where it favours this order. In the model, parallel spins lie 1.9 meV per spin above this order, with the structure held.", "Cooled in UppASD, the model ends in a spiral or canted state, 0.75 meV per spin below this order. That gain is 63.9% of the cooled state's energy. In that state the Mn–Mn pairs at 4.59 Å that are opposed in this order have a mean cosine of +0.50, and the Mn–Mn pairs at 5.24 Å that are parallel in this order have a mean cosine of −0.50.", "In a classical Monte Carlo (UppASD) the cooled state orders at 6.9 K, against 9.1 K in mean field. Since that state isn't the collinear order that was calculated, neither of its temperatures is given as a value."]}, "run_times": {"this_property": ["r²SCAN+U single point, 2 runs (18 atoms, 48 k-points, spin-polarised): 15 to 16 s each on 4 vCPUs (AMD EPYC).", "r²SCAN+U single point, 9 runs (36 atoms, spin-polarised): from 9 s to 19 s (both of those: 24 k-points) on 16 vCPUs (AMD EPYC), summing to 2.1 min.", "UppASD, classical Heisenberg Monte Carlo temperature scan with the model's ground state (2 spins and 14 couplings per cell, supercells of some thousands of spins): 28 s on 16 vCPUs (AMD EPYC).", "Together these used 43 vCPU-minutes."]}}